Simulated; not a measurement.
{"formula": "CdInSiF6", "space_group": "C2", "property": "relaxed structure and formation energy", "method": {"name": "r²SCAN", "program": "dft", "known_error": "On oxides and halides in our tests, it missed measured formation enthalpies by 0.07 eV per atom and volumes by 1% on average. Its competing phases and elements may have used any of our builds. Put on one zero, their energies agreed within 0.13 meV per atom in nine of ten, but about one magnetic run in fifty ended in another state."}, "notes": ["A learned potential took the relaxation's first steps, and DFT finished it. No distortion of lower symmetry was looked for, except any that an order of spins or orbitals brings, so the crystal may be unstable against one.", "The hull is built from a list of measured and predicted phases of these elements, in the same method. Most of those were relaxed by a learned potential and then loosely by DFT, which in a few left the potential's cell as it was.", "The states at the Fermi level are averaged over about 0.1 eV.", "A label such as F1 counts that element's sites, in the structure's order.", "Our list of phases has no other structure of this formula, so none was compared."], "caution": "Some of these results are doubtful; see the notes after them.", "structure": {"cell": {"a": 4.528, "b": 11.707, "c": 4.821, "beta": 97.59}, "sites": [["Cd", "2a", 0, 0, 0], ["In", "2a", 0, 0.6542, 0], ["Si", "2b", 0, 0.3268, 0.5], ["F", "4c", 0.2024, 0.4283, 0.3712], ["F", "4c", 0.2075, 0.2247, 0.3756], ["F", "4c", 0.2457, 0.325, 0.8109]], "relaxed_in": "r²SCAN", "before_relaxation": {"source": "a calculated one from the Alexandria database", "space_group": "C2", "cell": {"a": 4.677, "b": 11.751, "c": 4.965, "beta": 97.54}, "sites": [["Cd", "2a", 0, 0, 0], ["In", "2a", 0, 0.6549, 0], ["Si", "2b", 0, 0.3269, 0.5], ["F", "4c", 0.1947, 0.4297, 0.3684], ["F", "4c", 0.1994, 0.2234, 0.3723], ["F", "4c", 0.2472, 0.3253, 0.8024]]}}, "values": {"formation_energy_eV_per_atom": -2.698, "energy_above_hull_meV_per_atom": 53, "cohesive_energy_eV_per_atom": 4.19, "band_gap_eV": 0.0, "states_at_fermi_level_per_eV_per_atom": 0.05, "unenhanced_sommerfeld_coefficient_mJ_per_K2_per_mol_of_atoms": 0.13, "density_g_per_cm3": 4.84, "volume_Å3_per_atom": 14.07, "magnetic_order": "none", "dimensions_of_bonding": 3, "is_polar": true, "nearest_neighbours_Å": {"Si–F": 1.67, "In–F": 2.42, "Cd–F": 2.47}, "neighbours": {"Cd": "4 F (2 at 2.47 and 2 at 2.52 Å) and 2 In at 2.90 Å [CdF₄, all to one side, with angles of 68, 74 and 141°]", "In": "4 F (2 at 2.42 and 2 at 2.52 Å) and 2 Cd at 2.90 Å [InF₄, all to one side, with angles of 69, 74 and 142°]", "Si": "6 F (2 at 1.67, 2 at 1.68 and 2 at 1.74 Å) [SiF₆ octahedron]", "F1": "1 Si at 1.67 Å and 1 Cd at 2.52 Å (Si–F–Cd 151°)", "F2": "1 Si at 1.68 Å and 1 In at 2.52 Å (Si–F–In 150°)", "F3": "1 Si at 1.74 Å, 1 In at 2.42 Å and 1 Cd at 2.47 Å"}, "shortest_distances_of_other_pairs_Å": {"In–Si": 3.68, "Cd–Si": 3.69}, "lowest_mixture_of_other_formulas": [{"formula": "In2SiF6", "space_group": "Fmmm", "share_of_atoms": 0.5, "formation_energy_eV_per_atom": -2.758, "structure_is_by_analogy": true}, {"formula": "CdSiF6", "space_group": "R-3", "share_of_atoms": 0.444, "formation_energy_eV_per_atom": -3.088, "structure_is_by_analogy": true}, {"formula": "Cd", "share_of_atoms": 0.056}], "energy_above_that_mixture_meV_per_atom": 53}, "notes_on_the_results": {"notes": ["Through its 4 F, Cd shares an edge with 1 In, and corners with 4 Si. Through its 4 F, In shares an edge with 1 Cd, and corners with 4 Si. Through its 6 F, Si shares corners with 4 Cd and 4 In.", "The formation energy is relative to hcp Cd, tetragonal In, diamond Si and F₂ molecules.", "No lower state came from starting with parallel spins.", "In our runs, under 1% of the halogen-rich crystals that began from a measured structure were metals without moments. So the real crystal may distort, split its valences or take moments, and have a gap, though HSE06 seldom opened one in such a metal's own structure."]}, "run_times": {"relaxation_and_ground_state": ["The learned potential PET-MAD, first guess at the structure, which DFT may not use (9 atoms): 15 s on 4 vCPUs (AMD EPYC).", "r²SCAN single point, 4 runs (9 atoms): from 10 s (160 k-points, light settings) to 32 s (160 k-points, spin-polarised, light settings) on 4 vCPUs (Intel Xeon), summing to 77 s.", "r²SCAN relaxation, 2 runs (9 atoms): 14 s (756 k-points, 3 steps) and 27 s (288 k-points, 8 steps) on 16 vCPUs.", "r²SCAN single point with band energies (9 atoms, 384 k-points, bands at 504 k-points): 30 s on 16 vCPUs (Intel Xeon).", "Together these used 25 vCPU-minutes."]}}